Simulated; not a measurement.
{"formula": "LaRh2GaSi", "space_group": "I4mm", "property": "relaxed structure and formation energy", "method": {"name": "r²SCAN", "program": "dft", "known_error": "On alloys and other crystals with few anions or none in our tests, it missed measured formation enthalpies by 0.05 eV per atom and volumes by 1.5% on average. Its competing phases and elements may have used one too. Put on one zero, their energies agreed within 0.13 meV per atom in nine of ten, but about one magnetic run in fifty ended in another state."}, "notes": ["A learned potential took the relaxation's first steps, and DFT finished it. No distortion of lower symmetry was looked for, except any that an order of spins or orbitals brings, so the crystal may be unstable against one.", "The hull is built from a list of measured and predicted phases of these elements, in the same method. Most of those were relaxed by a learned potential and then loosely by DFT, which in a few left the potential's cell as it was.", "In our tests the cohesive energies of 22 transition metals missed by 0.4 eV per atom on average, and a compound carries its elements' errors in proportion.", "The states at the Fermi level are averaged over about 0.1 eV.", "The formation energy is relative to double hcp La, fcc Rh, α-Ga and diamond Si."], "caution": "Some of these results are doubtful; see the notes after them.", "values": {"formation_energy_eV_per_atom": -1.037, "energy_above_hull_meV_per_atom": 0, "cohesive_energy_eV_per_atom": 5.5, "band_gap_eV": 0.0, "states_at_fermi_level_per_eV_per_atom": 0.51, "unenhanced_sommerfeld_coefficient_mJ_per_K2_per_mol_of_atoms": 1.2, "density_g_per_cm3": 8.05, "volume_Å3_per_atom": 18.26, "magnetic_order": "none", "dimensions_of_bonding": 3, "is_polar": true, "nearest_neighbours_Å": {"Rh–Si": 2.37, "Rh–Ga": 2.5, "La–Ga": 3.25}, "neighbours": {"La": "4 Ga at 3.25 Å, 8 Rh (4 at 3.27 and 4 at 3.40 Å) and 4 Si at 3.28 Å [1 more Si at 3.78 Å]", "Rh": "2 Si at 2.37 Å, 2 Ga at 2.50 Å, 4 Rh at 2.97 Å and 4 La (2 at 3.27 and 2 at 3.40 Å)", "Ga": "4 Rh at 2.50 Å, 1 Si at 2.73 Å and 4 La at 3.25 Å", "Si": "4 Rh at 2.37 Å, 1 Ga at 2.73 Å and 4 La at 3.28 Å [1 more La at 3.78 Å]"}, "lowest_mixture_of_other_formulas": [{"formula": "LaRh3Si2", "space_group": "Imma", "share_of_atoms": 0.6, "formation_energy_eV_per_atom": -1.118, "structure_is_from": "the Materials Project"}, {"formula": "LaRh2Ga2", "space_group": "I4/mmm", "share_of_atoms": 0.25, "formation_energy_eV_per_atom": -0.9, "structure_is_from": "OQMD"}, {"formula": "LaGa2", "space_group": "P6/mmm", "share_of_atoms": 0.15, "formation_energy_eV_per_atom": -0.819, "structure_is_from": "the Materials Project"}], "energy_above_that_mixture_meV_per_atom": -18}, "structure": {"cell": {"a": 4.197, "c": 10.369}, "sites": [["La", "2a", 0, 0, 0], ["Rh", "4b", 0, 0.5, 0.2416], ["Ga", "2a", 0, 0, 0.3718], ["Si", "2a", 0, 0, 0.6354]], "relaxed_in": "r²SCAN", "before_relaxation": {"source": "a calculated one from the Open Quantum Materials Database", "space_group": "I4mm", "cell": {"a": 4.225, "c": 10.354}, "sites": [["La", "2a", 0, 0, 0], ["Rh", "4b", 0, 0.5, 0.2421], ["Ga", "2a", 0, 0, 0.375], ["Si", "2a", 0, 0, 0.6342]]}}, "notes_on_the_results": {"notes": ["Learned potentials relaxed some other structures of this formula and put them higher, and DFT didn't calculate them, so one may still be lower. The nearest is in space group P4/nmm, and is estimated to lie about 5 meV per atom higher.", "The relaxed crystal is itself among the listed phases, one from OQMD.", "No lower state came from starting with parallel or opposed spins."]}, "run_times": {"relaxation_and_ground_state": ["The learned potential PET-MAD, first guess at the structure, which DFT may not use (5 atoms): 14 s on 4 vCPUs (AMD EPYC).", "r²SCAN single point, 10 runs: from 7 s (5 atoms, 392 k-points, light settings) to 31 s (10 atoms, 200 k-points, spin-polarised, light settings) on 4 vCPUs, summing to 2.7 min.", "r²SCAN single point (10 atoms, 288 k-points, spin-polarised, light settings): 18 s on 16 vCPUs (AMD EPYC).", "r²SCAN relaxation (5 atoms, 400 k-points, 5 steps): 20 s on 4 vCPUs (AMD EPYC).", "r²SCAN single point with band energies (5 atoms, 512 k-points, bands at 210 k-points): 19 s on 4 vCPUs (AMD EPYC).", "Together these used 19 vCPU-minutes."]}}